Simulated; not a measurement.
{"series": "Ions by the loss of X from AlHX2, in the gas", "what_changes": "the ligand X", "about": "These values are gathered from the members' own records, and the series may have further members that aren't given here. A pair of members is compared in the methods that have both. The methods disagree on it if two put it in opposite orders, each by more than any stated margin, and it's otherwise too close to tell if one is within that margin. Signs are counted likewise. A percentage is null where the mean size is within the margin. Agreement between methods doesn't show that they're right.", "quantities": [{"quantity": "the threshold at 0 K of dissociative attachment, with the electron on what is lost, in eV", "methods_and_checks": ["A threshold is the least energy that an electron has to bring for the parts at rest, with no barrier or resonance calculated, and a negative one means that the step gives out energy. Single points in PySCF, in a triple-zeta basis with diffuse functions (quadruple zeta for CCSD(T)), on ωB97X-D3(BJ) structures, with a shared spin–orbit shift and, unless the value is vertical, zero-point energy. A member may never have been made. Each ion has the lowest form that any start reached. Other isomers weren't searched for, and may lie lower. Thresholds of attachment aren't checked against measurements."], "members": [{"member": "e⁻ + AlHMe2 → AlHMe + CH3⁻ (X = Me)", "ωB97M-V": 3.57, "PBE0-D3(BJ)": 3.45, "r²SCAN-D4": 3.38, "B2GP-PLYP-D3(BJ)": 3.5, "CCSD(T)": 3.47}, {"member": "e⁻ + AlHEt2 → AlHEt + C2H5⁻ (X = Et)", "ωB97M-V": 3.57, "PBE0-D3(BJ)": 3.46, "r²SCAN-D4": 3.38, "B2GP-PLYP-D3(BJ)": 3.51, "CCSD(T)": 3.49}, {"member": "e⁻ + AlHF2 → AlHF + F⁻ (X = F)", "ωB97M-V": 3.45, "PBE0-D3(BJ)": 3.28, "r²SCAN-D4": 3.34, "B2GP-PLYP-D3(BJ)": 3.38, "CCSD(T)": 3.48}, {"member": "e⁻ + AlHCl2 → AlHCl + Cl⁻ (X = Cl)", "ωB97M-V": 1.53, "PBE0-D3(BJ)": 1.4, "r²SCAN-D4": 1.4, "B2GP-PLYP-D3(BJ)": 1.49, "CCSD(T)": 1.54}, {"member": "e⁻ + AlHBr2 → AlHBr + Br⁻ (X = Br)", "ωB97M-V": 1.07, "PBE0-D3(BJ)": 0.95, "r²SCAN-D4": 0.93, "B2GP-PLYP-D3(BJ)": 1.04, "CCSD(T)": 1.05}, {"member": "e⁻ + AlHI2 → AlHI + I⁻ (X = I)", "ωB97M-V": 0.53, "PBE0-D3(BJ)": 0.45, "r²SCAN-D4": 0.39, "B2GP-PLYP-D3(BJ)": 0.54, "CCSD(T)": 0.51}, {"member": "e⁻ + AlH(NH2)2 → AlH(NH2) + NH2⁻ (X = NH2, amido)", "ωB97M-V": 4.02, "PBE0-D3(BJ)": 3.85, "r²SCAN-D4": 3.8, "B2GP-PLYP-D3(BJ)": 3.92, "CCSD(T)": 3.89}, {"member": "e⁻ + AlH(NMe2)2 → AlH(NMe2) + NMe2⁻ (X = NMe2, dimethylamido)", "ωB97M-V": 3.53, "PBE0-D3(BJ)": 3.28, "r²SCAN-D4": 3.18, "B2GP-PLYP-D3(BJ)": 3.44, "CCSD(T)": 3.45}, {"member": "e⁻ + AlH(OH)2 → AlH(OH) + OH⁻ (X = OH, hydroxo)", "ωB97M-V": 3.88, "PBE0-D3(BJ)": 3.71, "r²SCAN-D4": 3.71, "B2GP-PLYP-D3(BJ)": 3.78, "CCSD(T)": 3.8}, {"member": "e⁻ + AlH(OMe)2 → AlH(OMe) + OCH3⁻ (X = OMe, methoxo)", "ωB97M-V": 3.48, "PBE0-D3(BJ)": 3.24, "r²SCAN-D4": 3.22, "B2GP-PLYP-D3(BJ)": 3.44, "CCSD(T)": 3.46}], "agreement": {"margin": 0.05, "all methods": {"on_each_member's_sign": {"agree": 10, "disagree": 0}, "on_each_pair's_order": {"agree": 35, "disagree": 2, "too_close_to_tell": 8}}, "PBE0-D3(BJ) against ωB97M-V": {"on_each_member's_sign": {"agree": 10, "disagree": 0}, "on_each_pair's_order": {"agree": 39, "disagree": 0, "too_close_to_tell": 6}, "mean_difference": -0.156, "mean_absolute_difference_as_percent_of_the_mean_size": 5.4, "mean_absolute_difference_in_changes_between_members_as_percent_of_their_mean_size": 4.7}, "r²SCAN-D4 against ωB97M-V": {"on_each_member's_sign": {"agree": 10, "disagree": 0}, "on_each_pair's_order": {"agree": 37, "disagree": 1, "too_close_to_tell": 7}, "mean_difference": -0.19, "mean_absolute_difference_as_percent_of_the_mean_size": 6.6, "mean_absolute_difference_in_changes_between_members_as_percent_of_their_mean_size": 5.9}, "B2GP-PLYP-D3(BJ) against ωB97M-V": {"on_each_member's_sign": {"agree": 10, "disagree": 0}, "on_each_pair's_order": {"agree": 40, "disagree": 0, "too_close_to_tell": 5}, "mean_difference": -0.059, "mean_absolute_difference_as_percent_of_the_mean_size": 2.1, "mean_absolute_difference_in_changes_between_members_as_percent_of_their_mean_size": 3.0}, "CCSD(T) against ωB97M-V": {"on_each_member's_sign": {"agree": 10, "disagree": 0}, "on_each_pair's_order": {"agree": 35, "disagree": 0, "too_close_to_tell": 10}, "mean_difference": -0.049, "mean_absolute_difference_as_percent_of_the_mean_size": 2.0, "mean_absolute_difference_in_changes_between_members_as_percent_of_their_mean_size": 4.5}}}, {"quantity": "the threshold at 0 K of dissociative ionisation, in eV", "methods_and_checks": ["A threshold is the least energy that an electron has to bring for the parts at rest, with no barrier or resonance calculated, and a negative one means that the step gives out energy. Single points in PySCF, in a triple-zeta basis with diffuse functions (quadruple zeta for CCSD(T)), on ωB97X-D3(BJ) structures, with a shared spin–orbit shift and, unless the value is vertical, zero-point energy. A member may never have been made. Each ion has the lowest form that any start reached. Other isomers weren't searched for, and may lie lower. The check that follows covers only the members that are marked as within it. On 16 measured thresholds of dissociative ionisation (of halomethanes, three hydrides and three carbonyls), ωB97M-V is off by a mean of 0.25 eV (2.1%), which passes the limit of 3% that was set beforehand, as do its trends."], "members": [{"member": "e⁻ + AlHMe2 → AlHMe⁺ + CH3 + 2 e⁻ (X = Me)", "ωB97M-V": 10.07, "PBE0-D3(BJ)": 10.05, "r²SCAN-D4": 9.99, "B2GP-PLYP-D3(BJ)": 10.0, "CCSD(T)": 10.12}, {"member": "e⁻ + AlHEt2 → AlHEt⁺ + C2H5 + 2 e⁻ (X = Et)", "ωB97M-V": 9.71, "PBE0-D3(BJ)": 9.66, "r²SCAN-D4": 9.6, "B2GP-PLYP-D3(BJ)": 9.64, "CCSD(T)": 9.79}, {"member": "e⁻ + AlHF2 → AlHF⁺ + F + 2 e⁻ (X = F)", "ωB97M-V": 14.41, "PBE0-D3(BJ)": 14.36, "r²SCAN-D4": 14.53, "B2GP-PLYP-D3(BJ)": 14.46, "CCSD(T)": 14.54}, {"member": "e⁻ + AlHCl2 → AlHCl⁺ + Cl + 2 e⁻ (X = Cl)", "ωB97M-V": 12.44, "PBE0-D3(BJ)": 12.46, "r²SCAN-D4": 12.55, "B2GP-PLYP-D3(BJ)": 12.4, "CCSD(T)": 12.48}, {"member": "e⁻ + AlHBr2 → AlHBr⁺ + Br + 2 e⁻ (X = Br)", "ωB97M-V": 11.52, "PBE0-D3(BJ)": 11.64, "r²SCAN-D4": 11.72, "B2GP-PLYP-D3(BJ)": 11.56, "CCSD(T)": 11.61}, {"member": "e⁻ + AlHI2 → AlHI⁺ + I + 2 e⁻ (X = I)", "ωB97M-V": 10.5, "PBE0-D3(BJ)": 10.65, "r²SCAN-D4": 10.67, "B2GP-PLYP-D3(BJ)": 10.54, "CCSD(T)": 10.55}, {"member": "e⁻ + AlH(NH2)2 → AlH(NH2)⁺ + NH2 + 2 e⁻ (X = NH2, amido)", "ωB97M-V": 11.39, "PBE0-D3(BJ)": 11.34, "r²SCAN-D4": 11.35, "B2GP-PLYP-D3(BJ)": 11.39, "CCSD(T)": 11.47}, {"member": "e⁻ + AlH(NMe2)2 → AlH(NMe2)⁺ + NMe2 + 2 e⁻ (X = NMe2, dimethylamido)", "ωB97M-V": 10.52, "PBE0-D3(BJ)": 10.45, "r²SCAN-D4": 10.41, "B2GP-PLYP-D3(BJ)": 10.51, "CCSD(T)": 10.62}, {"member": "e⁻ + AlH(OH)2 → AlH(OH)⁺ + OH + 2 e⁻ (X = OH, hydroxo)", "ωB97M-V": 12.53, "PBE0-D3(BJ)": 12.49, "r²SCAN-D4": 12.57, "B2GP-PLYP-D3(BJ)": 12.56, "CCSD(T)": 12.64}, {"member": "e⁻ + AlH(OMe)2 → AlH(OMe)⁺ + OCH3 + 2 e⁻ (X = OMe, methoxo)", "ωB97M-V": 11.65, "PBE0-D3(BJ)": 11.57, "r²SCAN-D4": 11.61, "B2GP-PLYP-D3(BJ)": 11.71, "CCSD(T)": 11.8}], "agreement": {"margin": 0.05, "all methods": {"on_each_member's_sign": {"agree": 10, "disagree": 0}, "on_each_pair's_order": {"agree": 42, "disagree": 2, "too_close_to_tell": 1}}, "PBE0-D3(BJ) against ωB97M-V": {"on_each_member's_sign": {"agree": 10, "disagree": 0}, "on_each_pair's_order": {"agree": 42, "disagree": 1, "too_close_to_tell": 2}, "mean_difference": -0.007, "mean_absolute_difference_as_percent_of_the_mean_size": 0.6, "mean_absolute_difference_in_changes_between_members_as_percent_of_their_mean_size": 5.3}, "r²SCAN-D4 against ωB97M-V": {"on_each_member's_sign": {"agree": 10, "disagree": 0}, "on_each_pair's_order": {"agree": 42, "disagree": 1, "too_close_to_tell": 2}, "mean_difference": 0.026, "mean_absolute_difference_as_percent_of_the_mean_size": 0.9, "mean_absolute_difference_in_changes_between_members_as_percent_of_their_mean_size": 8.6}, "B2GP-PLYP-D3(BJ) against ωB97M-V": {"on_each_member's_sign": {"agree": 10, "disagree": 0}, "on_each_pair's_order": {"agree": 44, "disagree": 0, "too_close_to_tell": 1}, "mean_difference": 0.003, "mean_absolute_difference_as_percent_of_the_mean_size": 0.4, "mean_absolute_difference_in_changes_between_members_as_percent_of_their_mean_size": 3.6}, "CCSD(T) against ωB97M-V": {"on_each_member's_sign": {"agree": 10, "disagree": 0}, "on_each_pair's_order": {"agree": 44, "disagree": 0, "too_close_to_tell": 1}, "mean_difference": 0.088, "mean_absolute_difference_as_percent_of_the_mean_size": 0.8, "mean_absolute_difference_in_changes_between_members_as_percent_of_their_mean_size": 2.6}}}, {"quantity": "the threshold at 0 K of dissociative attachment, with the electron on what remains, in eV", "methods_and_checks": ["A threshold is the least energy that an electron has to bring for the parts at rest, with no barrier or resonance calculated, and a negative one means that the step gives out energy. Single points in PySCF, in a triple-zeta basis with diffuse functions (quadruple zeta for CCSD(T)), on ωB97X-D3(BJ) structures, with a shared spin–orbit shift and, unless the value is vertical, zero-point energy. A member may never have been made. Each ion has the lowest form that any start reached. Other isomers weren't searched for, and may lie lower. Thresholds of attachment aren't checked against measurements."], "members": [{"member": "e⁻ + AlHMe2 → AlHMe⁻ + CH3 (X = Me)", "ωB97M-V": 2.65, "PBE0-D3(BJ)": 2.55, "r²SCAN-D4": 2.47, "B2GP-PLYP-D3(BJ)": 2.64, "CCSD(T)": 2.53}, {"member": "e⁻ + AlHEt2 → AlHEt⁻ + C2H5 (X = Et)", "ωB97M-V": 2.29, "PBE0-D3(BJ)": 2.17, "r²SCAN-D4": 2.09, "B2GP-PLYP-D3(BJ)": 2.29, "CCSD(T)": 2.21}, {"member": "e⁻ + AlHF2 → AlHF⁻ + F (X = F)", "ωB97M-V": 5.42, "PBE0-D3(BJ)": 5.27, "r²SCAN-D4": 5.48, "B2GP-PLYP-D3(BJ)": 5.54, "CCSD(T)": 5.48}, {"member": "e⁻ + AlHCl2 → AlHCl⁻ + Cl (X = Cl)", "ωB97M-V": 3.47, "PBE0-D3(BJ)": 3.43, "r²SCAN-D4": 3.58, "B2GP-PLYP-D3(BJ)": 3.52, "CCSD(T)": 3.45}, {"member": "e⁻ + AlHBr2 → AlHBr⁻ + Br (X = Br)", "ωB97M-V": 2.54, "PBE0-D3(BJ)": 2.61, "r²SCAN-D4": 2.76, "B2GP-PLYP-D3(BJ)": 2.68, "CCSD(T)": 2.57}, {"member": "e⁻ + AlHI2 → AlHI⁻ + I (X = I)", "ωB97M-V": 1.51, "PBE0-D3(BJ)": 1.65, "r²SCAN-D4": 1.73, "B2GP-PLYP-D3(BJ)": 1.7, "CCSD(T)": 1.54}, {"member": "e⁻ + AlH(NH2)2 → AlH(NH2)⁻ + NH2 (X = NH2, amido)", "ωB97M-V": 3.67, "PBE0-D3(BJ)": 3.52, "r²SCAN-D4": 3.54, "B2GP-PLYP-D3(BJ)": 3.72, "CCSD(T)": 3.61}, {"member": "e⁻ + AlH(NMe2)2 → AlH(NMe2)⁻ + NMe2 (X = NMe2, dimethylamido)", "ωB97M-V": 2.85, "PBE0-D3(BJ)": 2.7, "r²SCAN-D4": 2.67, "B2GP-PLYP-D3(BJ)": 2.97, "CCSD(T)": 2.87}, {"member": "e⁻ + AlH(OH)2 → AlH(OH)⁻ + OH (X = OH, hydroxo)", "ωB97M-V": 4.46, "PBE0-D3(BJ)": 4.31, "r²SCAN-D4": 4.44, "B2GP-PLYP-D3(BJ)": 4.58, "CCSD(T)": 4.48}, {"member": "e⁻ + AlH(OMe)2 → AlH(OMe)⁻ + OCH3 (X = OMe, methoxo)", "ωB97M-V": 3.74, "PBE0-D3(BJ)": 3.55, "r²SCAN-D4": 3.63, "B2GP-PLYP-D3(BJ)": 3.93, "CCSD(T)": 3.82}], "agreement": {"margin": 0.05, "all methods": {"on_each_member's_sign": {"agree": 10, "disagree": 0}, "on_each_pair's_order": {"agree": 40, "disagree": 2, "too_close_to_tell": 3}}, "PBE0-D3(BJ) against ωB97M-V": {"on_each_member's_sign": {"agree": 10, "disagree": 0}, "on_each_pair's_order": {"agree": 43, "disagree": 1, "too_close_to_tell": 1}, "mean_difference": -0.084, "mean_absolute_difference_as_percent_of_the_mean_size": 3.9, "mean_absolute_difference_in_changes_between_members_as_percent_of_their_mean_size": 8.7}, "r²SCAN-D4 against ωB97M-V": {"on_each_member's_sign": {"agree": 10, "disagree": 0}, "on_each_pair's_order": {"agree": 41, "disagree": 2, "too_close_to_tell": 2}, "mean_difference": -0.021, "mean_absolute_difference_as_percent_of_the_mean_size": 4.4, "mean_absolute_difference_in_changes_between_members_as_percent_of_their_mean_size": 14.5}, "B2GP-PLYP-D3(BJ) against ωB97M-V": {"on_each_member's_sign": {"agree": 10, "disagree": 0}, "on_each_pair's_order": {"agree": 44, "disagree": 0, "too_close_to_tell": 1}, "mean_difference": 0.097, "mean_absolute_difference_as_percent_of_the_mean_size": 3.0, "mean_absolute_difference_in_changes_between_members_as_percent_of_their_mean_size": 6.3}, "CCSD(T) against ωB97M-V": {"on_each_member's_sign": {"agree": 10, "disagree": 0}, "on_each_pair's_order": {"agree": 44, "disagree": 0, "too_close_to_tell": 1}, "mean_difference": -0.004, "mean_absolute_difference_as_percent_of_the_mean_size": 1.6, "mean_absolute_difference_in_changes_between_members_as_percent_of_their_mean_size": 5.6}}}]}